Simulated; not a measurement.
{"formula": "CsK2AuO", "space_group": "P4/mmm", "property": "relaxed structure and formation energy", "method": {"name": "r²SCAN+rVV10", "program": "our DFT code"}, "notes": ["A learned potential took the relaxation's first steps, and DFT finished it. No distortion of lower symmetry was looked for, except any that an order of spins or orbitals brings, so the crystal may be unstable against one.", "The values with spin–orbit coupling rest on a further run, with no atom moved. All the others leave it out. In our tests on six compounds, our DFT code and VASP differed by 0.01 eV per atom on average in the coupling's effect on the formation energy. The states at the Fermi level that it has with the coupling are averaged over about 0.1 eV.", "The hull is built from a list of measured and predicted phases of these elements, in the same method. Most of those were relaxed by a learned potential and then loosely by DFT, which in a few left the potential's cell as it was.", "In our tests the cohesive energies of 22 transition metals missed by 0.4 eV per atom on average, and a compound carries its elements' errors in proportion.", "The formation energy is relative to bcc Cs, bcc K, fcc Au and O₂ molecules.", "Our list of phases has no other structure of this formula, so none was compared."], "caution": "Some of these results are doubtful; see the notes after them.", "values": {"formation_energy_eV_per_atom": -0.783, "energy_above_hull_meV_per_atom": 74, "cohesive_energy_eV_per_atom": 2.64, "band_gap_eV": 0.08, "gap_is_direct": false, "least_direct_gap_eV": 0.33, "density_g_per_cm3": 4.53, "volume_Å3_per_atom": 31.06, "magnetic_order": "none", "formation_energy_with_spin_orbit_eV_per_atom": -0.758, "band_gap_with_spin_orbit_eV": 0.0, "states_at_fermi_level_with_spin_orbit_per_eV_per_atom": 0.06, "dimensions_of_bonding": 3, "is_polar": false, "nearest_neighbours_Å": {"K–O": 2.6, "Cs–O": 2.87, "Cs–Au": 3.68}, "neighbours": {"Cs": "2 O at 2.87 Å (180° apart) and 4 Au at 3.68 Å", "K": "2 O at 2.60 Å (180° apart), 4 K at 3.68 Å, 4 Cs at 3.87 Å and 4 Au at 3.87 Å", "Au": "4 Cs at 3.68 Å and 8 K at 3.87 Å [cuboctahedron]", "O": "4 K at 2.60 Å and 2 Cs at 2.87 Å [OK₄Cs₂ octahedron]"}, "lowest_mixture_of_other_formulas": [{"formula": "K2O", "space_group": "Fm-3m", "share_of_atoms": 0.6, "formation_energy_eV_per_atom": -1.214, "structure_is_from": "the Materials Project"}, {"formula": "CsAu", "space_group": "Cmcm", "share_of_atoms": 0.4, "formation_energy_eV_per_atom": -0.321, "structure_is_from": "Alexandria"}], "energy_above_that_mixture_meV_per_atom": 74}, "structure": {"cell": {"a": 5.204, "c": 5.735}, "sites": [["Cs", "1a", 0, 0, 0], ["K", "2e", 0, 0.5, 0.5], ["Au", "1c", 0.5, 0.5, 0], ["O", "1b", 0, 0, 0.5]], "relaxed_in": "r²SCAN+rVV10", "before_relaxation": {"source": "a calculated one from the Alexandria database", "space_group": "P4/mmm", "cell": {"a": 5.339, "c": 5.94}, "sites": [["Cs", "1a", 0, 0, 0], ["K", "2e", 0, 0.5, 0.5], ["Au", "1c", 0.5, 0.5, 0], ["O", "1b", 0, 0, 0.5]]}}, "notes_on_the_results": {"notes": ["With a gap as narrow as this crystal's, r²SCAN+rVV10 can put the wrong valley lowest, as it does in Ge.", "The CsAu in the mixture lies 4 meV per atom below a measured form, which is in space group Pm-3m (COD 1517937).", "No moments survive from a start with parallel spins.", "The band gap is indirect, from Γ to Z. The least direct gap lies at X.", "With spin–orbit coupling any gap is at most 0.04 eV.", "In r²SCAN+rVV10, a gap as narrow as this crystal's is often half the real one, or less."], "on_the_method": {"known_error": "On compounds with a large volume per atom in our tests, it missed measured formation enthalpies by 0.06 eV per atom and volumes by 1.7% on average. Its competing phases and elements may have used any of our builds. Put on one zero, their energies agreed within 0.13 meV per atom in nine of ten, but about one magnetic run in fifty ended in another state."}}, "run_times": {"relaxation_and_ground_state": ["The learned potential PET-MAD, first guess at the structure, which DFT may not use (5 atoms): 14 s on 4 vCPUs (AMD EPYC).", "Our DFT code, r²SCAN+rVV10 single point, 6 runs (5 atoms): from 8 s (192 k-points, light settings) to 17 s (588 k-points) on 4 vCPUs (Intel Xeon), summing to 70 s.", "Our DFT code, r²SCAN+rVV10 relaxation (5 atoms, 108 k-points, 5 steps): 10 s on 4 vCPUs (Intel Xeon).", "Our DFT code, r²SCAN+rVV10 single point with band energies, 2 runs (5 atoms, 288 k-points): 12 s (bands at 17 k-points) and 19 s (bands at 153 k-points) on 4 vCPUs (Intel Xeon).", "Our DFT code, r²SCAN+rVV10+SOC single point with band energies (5 atoms, 192 k-points, bands at 11 k-points): 8 s on 16 vCPUs (Intel Xeon).", "Our DFT code, r²SCAN+rVV10+SOC single point with density of states (5 atoms, 128 k-points, 1,024-point k-mesh for the density of states): 32 s on 16 vCPUs (Intel Xeon).", "Together these used 19 vCPU-minutes."]}}